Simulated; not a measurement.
{"formula": "C14H30O22S2Zn", "space_group": "P-1", "property": "spin–orbit splittings at the band edges", "method": {"name": "r²SCAN with spin–orbit coupling", "program": "dft", "known_error": "In our tests on 11 semiconductors with no atom heavier than tellurium, r²SCAN's split-off energies were typically 5% under the measured ones (in Carrier and Wei, arXiv:cond-mat/0403409), while its gaps are usually too narrow, and its spin splittings have had only one test against measurement (Sakano et al., arXiv:1205.3005)."}, "notes": ["The bands, and so the gap, were made self-consistent with spin–orbit coupling, with no atom moved.", "The crystal has an inversion, which with time reversal keeps every level twofold, so no band's spins are split.", "Coordinates of k are in the reciprocal axes of the conventional cell.", "The remaining notes are on the crystal's structure and ground state.", "In a crystal of molecules, the gap in r²SCAN+rVV10 was typically 35 to 45% narrower than by G₀W₀ in our tests."], "values": {"r²SCAN_gap_without_the_coupling_eV": 3.07, "r²SCAN_gap_with_the_coupling_eV": 3.07, "valence_top_at": "zone-boundary point k = (0, 0.5, 0)", "conduction_bottom_at": "near k = (−0.51, 0.49, 0.3)", "valence_spin_splitting_meV": 0, "valence_spin_splitting_coefficient_α_eV_Å": 0, "conduction_spin_splitting_meV": 0, "conduction_spin_splitting_coefficient_α_eV_Å": 0}, "structure": {"cell": {"a": 6.469, "b": 6.934, "c": 14.426, "alpha": 93.08, "beta": 97.36, "gamma": 102.87}, "sites": [["Zn", "1a", 0, 0, 0], ["H", "2i", 0.0948, 0.0955, 0.1921], ["H", "2i", 0.1003, 0.5225, 0.1317], ["H", "2i", 0.184, 0.7425, 0.2915], ["H", "2i", 0.2155, 0.2969, 0.9237], ["H", "2i", 0.2068, 0.8805, 0.6543], ["H", "2i", 0.2582, 0.3459, 0.0312], ["H", "2i", 0.2196, 0.7181, 0.0193], ["H", "2i", 0.2785, 0.0245, 0.1476], ["H", "2i", 0.3013, 0.8535, 0.9386], ["H", "2i", 0.3571, 0.3927, 0.5594], ["H", "2i", 0.3484, 0.6043, 0.1563], ["H", "2i", 0.42, 0.8719, 0.4404], ["H", "2i", 0.4084, 0.8274, 0.8042], ["H", "2i", 0.4193, 0.3359, 0.3391], ["H", "2i", 0.4103, 0.0544, 0.8192], ["C", "2i", 0.0565, 0.2612, 0.4756], ["C", "2i", 0.1014, 0.3337, 0.6431], ["C", "2i", 0.118, 0.7404, 0.3569], ["C", "2i", 0.1474, 0.2614, 0.3875], ["C", "2i", 0.1649, 0.8161, 0.5245], ["C", "2i", 0.1876, 0.3351, 0.5601], ["C", "2i", 0.2504, 0.8132, 0.4402], ["O", "2i", 0.0372, 0.2003, 0.3105], ["O", "2i", 0.1215, 0.007, 0.1428], ["O", "2i", 0.1451, 0.4269, 0.8225], ["O", "2i", 0.1776, 0.7992, 0.9698], ["O", "2i", 0.2533, 0.2401, 0.9822], ["O", "2i", 0.2336, 0.5456, 0.1052], ["O", "2i", 0.2953, 0.8953, 0.6029], ["O", "2i", 0.3556, 0.3318, 0.3985], ["O", "2i", 0.4063, 0.6154, 0.7348], ["O", "2i", 0.4146, 0.2773, 0.762], ["O", "2i", 0.4529, 0.9441, 0.8496], ["S", "2i", 0.2759, 0.4182, 0.7483]], "relaxed_in": "r²SCAN+rVV10", "starting_structure": "a measured one from the Crystallography Open Database"}, "ground_state": {"method": "r²SCAN+rVV10", "program": "dft", "energy_above_hull_meV_per_atom": 94, "magnetic_order": "none"}, "notes_on_the_results": {"notes": ["Without the coupling, neither edge is a threefold level that lies clear of the other bands, so no split-off energy is given.", "The remaining notes are on the crystal's structure and ground state.", "Its volume ends 7% smaller than in the measured structure from which it began. The calculation leaves out thermal and zero-point expansion."]}, "run_times": {"this_property": ["r²SCAN single point, 2 runs (69 atoms): 14 s (72 k-points) and 16 s (18 k-points) on 16 vCPUs.", "r²SCAN single point with band energies, 2 runs (69 atoms, 18 k-points): 12 s (bands at 45 k-points) and 18 s (bands at 82 k-points) on 16 vCPUs (AMD EPYC).", "r²SCAN+SOC single point with band energies (69 atoms, 18 k-points, with a search for the band edges over many further k-points): 1.7 min on 16 vCPUs (Intel Xeon).", "Together these used 43 vCPU-minutes."]}}